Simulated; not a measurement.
{"formula": "RbLuBeSe3", "space_group": "Cmcm", "property": "effective masses", "method": {"name": "r²SCAN+rVV10 without spin–orbit coupling or phonons, as the bare bands' conductivity masses, averaged over each edge's carriers at 300 K", "program": "The DFT code and BoltzTraP2 26.3.1", "known_error": "In our tests against HSE06 with spin–orbit coupling, r²SCAN's mean masses were 8% off for the electrons of 12 semiconductors and 13% off for the holes of nine, which were mostly too light."}, "notes": ["A carrier's mass is the harmonic mean over directions.", "The distance to the next band is the least at one k-point, among the states within 0.1 eV of the edge.", "Coordinates of k are in the reciprocal axes of the conventional cell.", "The remaining notes are on the crystal's structure and ground state.", "The gap in r²SCAN+rVV10 is typically 20 to 30% too narrow, by our tests."], "structure": {"cell": {"a": 3.946, "b": 15.013, "c": 10.56}, "sites": [["Rb", "4c", 0, 0.2608, 0.25], ["Lu", "4a", 0, 0, 0], ["Be", "4c", 0, 0.541, 0.25], ["Se", "4c", 0, 0.9474, 0.25], ["Se", "8f", 0, 0.3799, 0.5718]], "relaxed_in": "r²SCAN+rVV10", "starting_structure": "a calculated one from the Open Quantum Materials Database"}, "values": {"electron_mass_mₑ": 0.53, "electron_masses_by_direction_mₑ": {"along a": 0.26, "along b": 1.1, "along c": 1.1}, "electron_density_of_states_mass_mₑ": 0.64, "effective_density_of_conduction_states_at_300_K_per_cm3": 1.3e+19, "conduction_bottom_at": "zone-boundary point k = (0, 1, 0)", "distance_to_the_next_conduction_band_eV": 0.4, "hole_mass_mₑ": 0.59, "hole_masses_by_direction_mₑ": {"along a": 0.22, "along c": 2.5, "along b": 4.0}, "hole_density_of_states_mass_mₑ": 1.1, "effective_density_of_valence_states_at_300_K_per_cm3": 3e+19, "valence_top_at": "Γ", "distance_to_the_next_valence_band_eV": 0.05}, "ground_state": {"method": "r²SCAN+rVV10", "program": "dft", "energy_above_hull_meV_per_atom": 19, "magnetic_order": "none"}, "run_times": {"this_property": ["r²SCAN+rVV10 single point with band energies, 6 runs (12 atoms, 48 k-points): from 10 s (bands at 48 k-points) to 28 s (bands at 320 k-points) on 16 vCPUs (Intel Xeon), summing to 2.1 min.", "BoltzTraP2, band interpolation and Boltzmann transport (12 atoms, 6 bands, 654 irreducible k-points): 16 s on 4 vCPUs (AMD EPYC).", "Together these used 35 vCPU-minutes."]}}